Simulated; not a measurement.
{"material": "amorphous Si₇₉H₂₁ at 2.302 g/cm³", "nominal_atomic_percent": {"H": 21.0, "Si": 79.0}, "how_its_cells_were_made": "Learned potentials (NEPs) cooled 6 melts of about 114 atoms (starting temperature 1800 to 2100 K) at 4.3 to 280 K/ps, at the stated density. Of several coolings of each, the amorphous one of lowest energy was annealed by the learned potential PET-MAD. The amorphous ones were 5 from NEP89 and 1 from the NEP fitted to PBEsol. VASP, in r²SCAN+rVV10 without spin, then relaxed each glass's atoms at 0 K. Springs hindered gas molecules from forming while it was hot. The density is an input. So fast a quench leaves far more dangling bonds than a real film has, and the composition may really crystallise or unmix.", "cell": "Number 3 of 6. One cell's values scatter about the glass's.", "atoms_in_the_cell": {"H": 24, "Si": 90}, "structure": {"method": "A learned potential's quench, last relaxed in r²SCAN+rVV10 by our DFT code.", "cubic_cell_side_angstrom": 12.256, "positions_angstrom": {"H": [[1.54, 0.45, 1.97], [4.61, 9.94, 3.47], [11.41, 9.2, 4.41], [0.67, 9.31, 2.86], [6.63, 2.99, 2.83], [8.27, 1.7, 11.09], [0.04, 10.47, 0.53], [6.78, 1.06, 5.23], [3.31, 5.05, 9.29], [5.63, 6.27, 2.3], [2.29, 2.55, 7.12], [10.97, 4.11, 4.01], [6.69, 5.05, 1.13], [9.92, 3.21, 11.26], [10.28, 0.87, 11.89], [8.31, 5.31, 5.3], [11.97, 4.52, 11.77], [4.14, 5.35, 3.84], [3.94, 9.86, 9.69], [10.46, 9.32, 2.53], [8.17, 1.11, 8.34], [6.28, 8.67, 2.59], [1.88, 10.98, 7.41], [11.52, 11.47, 5.41]], "Si": [[7.07, 2.36, 5.95], [7.09, 4.58, 10.52], [4.4, 7.72, 8.35], [7.62, 10.63, 5.99], [4.05, 3.91, 0.84], [11.8, 7.38, 0.58], [3.1, 7.48, 11.41], [0.69, 8.88, 7.79], [8.88, 11.25, 9.67], [3.79, 2.4, 7.12], [4.12, 10.56, 0.45], [2.72, 7.63, 2.67], [11.01, 4.43, 2.56], [3.09, 0.15, 11.76], [4.29, 3.19, 3.06], [1.76, 3.06, 10.47], [3.0, 9.69, 10.84], [10.87, 0.23, 2.41], [4.28, 1.6, 0.88], [9.15, 1.35, 3.52], [9.4, 2.59, 5.53], [9.96, 7.25, 6.02], [0.57, 1.5, 7.01], [0.86, 9.93, 9.95], [1.63, 12.18, 8.27], [7.33, 5.4, 8.39], [11.06, 5.69, 11.48], [4.66, 6.64, 3.36], [7.8, 8.27, 6.1], [6.06, 8.46, 9.81], [10.33, 2.38, 8.91], [10.91, 6.1, 9.29], [1.46, 7.08, 4.58], [0.96, 0.94, 11.29], [11.81, 9.44, 11.81], [9.53, 1.02, 10.61], [8.29, 6.37, 2.31], [6.44, 1.42, 12.22], [6.6, 12.25, 2.55], [6.75, 1.58, 8.16], [11.45, 7.71, 4.36], [3.4, 9.91, 2.58], [4.59, 0.84, 3.17], [9.47, 11.18, 7.4], [7.26, 5.71, 4.31], [5.43, 7.48, 11.89], [6.09, 2.55, 10.15], [5.81, 3.9, 4.7], [8.27, 11.43, 3.93], [0.32, 4.77, 6.91], [5.25, 11.06, 6.32], [8.19, 9.88, 0.56], [9.62, 10.52, 2.27], [10.49, 1.05, 6.99], [12.04, 11.98, 9.68], [5.74, 7.37, 5.35], [3.85, 0.58, 5.42], [0.29, 3.18, 8.63], [3.57, 0.35, 9.49], [5.74, 5.22, 12.24], [0.39, 1.11, 1.25], [6.94, 8.1, 1.36], [8.88, 4.16, 1.62], [9.77, 8.09, 9.34], [0.01, 11.96, 4.21], [4.07, 4.44, 6.16], [2.74, 6.44, 9.36], [5.39, 5.94, 7.18], [3.86, 2.63, 9.47], [10.67, 9.08, 7.45], [7.58, 2.24, 1.93], [1.58, 1.23, 4.96], [6.61, 10.73, 10.04], [2.03, 3.18, 3.73], [1.89, 4.38, 0.23], [1.96, 4.91, 5.29], [1.75, 6.65, 0.79], [7.72, 7.68, 8.43], [10.62, 6.76, 2.46], [0.67, 6.62, 8.27], [5.48, 11.91, 8.44], [6.38, 11.34, 0.12], [9.65, 9.6, 11.06], [4.22, 8.98, 6.39], [9.16, 4.43, 11.64], [9.47, 4.47, 8.34], [0.66, 3.32, 1.87], [10.3, 4.8, 6.25], [1.98, 8.99, 5.78], [1.44, 10.22, 3.77]]}}, "density": {"method": "It's an input.", "g_per_cm3": 2.3}, "pressure": {"method": "The static pressure at that density, in r²SCAN+rVV10 by our DFT code.", "known_error": "It was within 1.5 GPa of VASP's in 19 films. It depends on the quench, and isn't a prediction of a deposited film's stress.", "gpa": 4.2}, "thermal_conductivity": {"method": "Calculated by the harmonic theory of Allen and Feldman, in r²SCAN+rVV10 without spin, by our plane-wave PAW DFT code. That relaxed the cell's atoms again at its volume, to 0.003 eV/Å, and found its force constants by perturbation theory, at 500 eV and the k-point (¼, ¼, ¼). They were interpolated to 4×4×4 wavevectors. The long-ranged forces of the Born charges are left out in this cell, where the filled and empty levels at that k-point, which may be a defect's, lie within 0.5 eV, and the levels there are smeared by 0.05 eV. A mode's diffusivity sums its couplings to the others by the heat flux, and we gave that sum's delta function a Gaussian's standard deviation of 1.2 meV, which is four spacings of the lower half of the modes. The modes have Bose–Einstein statistics, and the structure is frozen at every temperature. Anharmonicity, the long free paths of sound waves, any electrons' heat and a film's interfaces are left out.", "known_error": "It failed its check, and can read far too low. For 17 films of silicon nitride, silicon and carbon at room temperature, it gave a median 0.7 of the measured value, and 0.4 to 1.0 for eight in ten. It told them apart no better than one constant does. Hydrogenated silicon came out at a third of the measured value, and a bulk diamond-like carbon at under a tenth. Three carbon films read 0.8 to 1.5 at room temperature, and 0.4 to 0.9 at 100 K.", "cautions": ["Some of these results are doubtful; see the notes after them."], "at_300_k_w_per_m_k": 0.661, "along_x_y_and_z_at_300_k_w_per_m_k": [0.734, 0.607, 0.643], "by_temperature_w_per_m_k": {"100 K": 0.398, "150 K": 0.517, "200 K": 0.589, "250 K": 0.633, "300 K": 0.661, "400 K": 0.693, "500 K": 0.71, "600 K": 0.719}, "notes_on_the_results": {"cautions": ["In this cell, halving or doubling the Gaussian changes the value at 100 K by 15%."]}}, "run_times": ["r²SCAN+rVV10 relaxation, perturbation theory and Allen–Feldman sums in our DFT code (114 atoms): 1,623 s on 16 vCPUs (AMD EPYC)."]}